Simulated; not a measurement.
{"formula": "Sr4Cu2Zn3", "space_group": "C2/m", "property": "relaxed structure and formation energy", "method": {"name": "r²SCAN", "program": "dft", "known_error": "On alloys and other crystals with few anions or none in our tests, it missed measured formation enthalpies by 0.05 eV per atom and volumes by 1.5% on average. Its competing phases and elements may have used any of our builds. Put on one zero, their energies agreed within 0.13 meV per atom in nine of ten, but about one magnetic run in fifty ended in another state."}, "notes": ["A learned potential took the relaxation's first steps, and DFT finished it. No distortion of lower symmetry was looked for, except any that an order of spins or orbitals brings, so the crystal may be unstable against one.", "The hull is built from a list of measured and predicted phases of these elements, in the same method. Most of those were relaxed by a learned potential and then loosely by DFT, which in a few left the potential's cell as it was.", "In our tests the cohesive energies of 22 transition metals missed by 0.4 eV per atom on average, and a compound carries its elements' errors in proportion.", "The states at the Fermi level are averaged over about 0.1 eV.", "A label such as Sr1 counts that element's sites, in the structure's order.", "The formation energy is relative to fcc Sr (ferromagnetic in r²SCAN, unlike the real metal; the moments lower that metal by about 8 meV per Sr atom), fcc Cu and hcp Zn.", "Our list of phases has no other structure of this formula, so none was compared."], "structure": {"cell": {"a": 16.96, "b": 4.019, "c": 7.674, "beta": 110.16}, "sites": [["Sr", "4i", 0.2338, 0, 0.197], ["Sr", "4i", 0.4256, 0, 0.6163], ["Cu", "4i", 0.4156, 0, 0.0375], ["Zn", "2a", 0, 0, 0], ["Zn", "4i", 0.0958, 0, 0.7728]], "relaxed_in": "r²SCAN", "before_relaxation": {"source": "a calculated one from the Alexandria database", "space_group": "C2/m", "cell": {"a": 16.752, "b": 4.161, "c": 7.641, "beta": 109.31}, "sites": [["Sr", "4i", 0.2334, 0, 0.1938], ["Sr", "4i", 0.4257, 0, 0.6245], ["Cu", "4i", 0.4118, 0, 0.0408], ["Zn", "2a", 0, 0, 0], ["Zn", "4i", 0.0959, 0, 0.7636]]}}, "values": {"formation_energy_eV_per_atom": -0.103, "energy_above_hull_meV_per_atom": 61, "cohesive_energy_eV_per_atom": 2.26, "band_gap_eV": 0.0, "states_at_fermi_level_per_eV_per_atom": 0.55, "unenhanced_sommerfeld_coefficient_mJ_per_K2_per_mol_of_atoms": 1.3, "density_g_per_cm3": 4.56, "volume_Å3_per_atom": 27.28, "magnetic_order": "none", "dimensions_of_bonding": 3, "is_polar": false, "nearest_neighbours_Å": {"Cu–Zn": 2.53, "Sr–Cu": 3.06}, "neighbours": {"Sr1": "3 Cu (2 at 3.25 and 1 at 3.69 Å), 4 Zn (1 at 3.29, 2 at 3.46 and 1 at 3.73 Å) and 7 Sr at 3.70 to 4.02 Å", "Sr2": "2 Cu at 3.06 and 3.29 Å, 6 Zn (2 at 3.38, 2 at 3.43 and 2 at 3.51 Å) and 6 Sr at 3.56 to 4.02 Å", "Cu": "4 Zn (2 at 2.53 and 2 at 2.54 Å), 5 Sr at 3.06 to 3.69 Å and 1 Cu at 3.11 Å", "Zn1": "4 Cu at 2.54 Å, 2 Zn at 2.76 Å and 6 Sr (4 at 3.43 and 2 at 3.73 Å)", "Zn2": "2 Cu at 2.53 Å, 1 Zn at 2.76 Å and 7 Sr at 3.29 to 3.51 Å"}, "lowest_mixture_of_other_formulas": [{"formula": "SrZn", "space_group": "Pnma", "share_of_atoms": 0.556, "formation_energy_eV_per_atom": -0.201, "structure_is_from": "the Materials Project"}, {"formula": "SrCu", "space_group": "P6_3/mmc", "share_of_atoms": 0.222, "formation_energy_eV_per_atom": -0.076, "structure_is_from": "the Materials Project"}, {"formula": "SrCu2Zn", "space_group": "R-3m", "share_of_atoms": 0.222, "formation_energy_eV_per_atom": -0.161, "structure_is_from": "OQMD"}], "energy_above_that_mixture_meV_per_atom": 61}, "notes_on_the_results": {"notes": ["No lower state came from starting with parallel or opposed spins."]}, "run_times": {"relaxation_and_ground_state": ["The learned potential PET-MAD, first guess at the structure, which DFT may not use (9 atoms): 15 s on 4 vCPUs (AMD EPYC).", "r²SCAN single point, 4 runs (9 atoms): from 15 s (160 k-points, light settings) to 32 s (36 k-points, spin-polarised) on 4 vCPUs (Intel Xeon), summing to 89 s.", "r²SCAN single point, 9 runs: from 8 s (9 atoms, 135 k-points, spin-polarised, light settings) to 73 s (18 atoms, 96 k-points, spin-polarised, light settings) on 16 vCPUs, summing to 3.4 min.", "r²SCAN relaxation (9 atoms, 160 k-points, 5 steps): 16 s on 16 vCPUs (Intel Xeon).", "r²SCAN single point with band energies (9 atoms, 200 k-points, bands at 282 k-points): 14 s on 16 vCPUs (Intel Xeon).", "Together these used 69 vCPU-minutes."]}}